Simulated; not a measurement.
{"formula": "SrNiO3", "space_group": "P6_3/mmc", "property": "core-level binding energy in X-ray photoemission", "of": {"line": "O 1s"}, "method": {"name": "r²SCAN+U (U = 2.4 eV on Ni) without the valence electrons' spin–orbit coupling, with a core electron taken out of one atom in a supercell of 60 atoms, and the valence electrons relaxed (ΔSCF)", "program": "dft", "known_error": "We have set no line with a U against a measurement. Without one, r²SCAN's own energies in crystals with a gap were usually too high, by up to 1.3 eV for a 1s line and 3.8 for others."}, "notes": ["The hole leaves the supercell charged. The DFT code adds 0.41 eV for its periodic images, with the electrons' permittivity of 4.6 to 8.1 that it gives in r²SCAN.", "Counted from the valence band's top, an energy tells as much of that top as of the atom's charge, and a spectrum that is counted from the Fermi level would lie higher.", "The energies are the calculation's own, with no measured line to set their scale. In the supercell, the DFT code's search for a lower state of the electrons was off. Satellites, vibrations and surfaces are left out.", "The remaining notes are on the crystal's structure and ground state.", "In a compound of low-spin Fe, Co or Ni without moments, the gap in r²SCAN+U can be too wide as well as too narrow."], "caution": "The crystal's structure or ground state is in some doubt; see the notes after the results.", "structure": {"cell": {"a": 5.379, "c": 4.735}, "sites": [["Sr", "2c", "1/3", "2/3", 0.25], ["Ni", "2a", 0, 0, 0], ["O", "6h", 0.8459, 0.6918, 0.25]], "relaxed_in": "r²SCAN+U (U = 2.4 eV on Ni)", "starting_structure": "a calculated one from the Materials Cloud three-dimensional crystals database, as copied in the data set Massive Atomic Diversity"}, "values": {"binding_energy_from_the_valence_band_top_eV": 527.98, "counted_from": "the valence band's top"}, "ground_state": {"method": "r²SCAN+U", "program": "dft", "energy_above_hull_meV_per_atom": 17, "magnetic_order": "none"}, "notes_on_the_results": {"notes": ["The same calculation in plain r²SCAN gives 528.05 eV.", "The remaining notes are on the crystal's structure and ground state.", "The crystal lies 17 meV per atom above another structure of this formula, one from our own calculations in space group Pnma."]}, "run_times": {"this_property": ["r²SCAN+U single point (10 atoms, 162 k-points): 7 s on 4 vCPUs (AMD EPYC).", "r²SCAN DFPT permittivity and Born charges with their ground state (10 atoms, 6×6×6 k-mesh, 6×6×6 k-mesh for the density and further k-points of its own for the field's response): 9 s on 16 vCPUs (AMD EPYC).", "pydefect, image-charge correction: 2 s on 4 vCPUs (AMD EPYC).", "r²SCAN+U ΔSCF core-level binding energy from a ground state and a spin-polarised core-hole run (60 atoms, 3×3×3 k-mesh): 3.3 min on 16 vCPUs (AMD EPYC).", "r²SCAN single point (10 atoms, 162 k-points): 6 s on 4 vCPUs (AMD EPYC).", "r²SCAN ΔSCF core-level binding energy from a ground state and a spin-polarised core-hole run (60 atoms, 3×3×3 k-mesh): 2.2 min on 16 vCPUs (AMD EPYC).", "Together these used 92 vCPU-minutes."]}}